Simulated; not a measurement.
{"formula": "Li2IrPtCd2In2", "space_group": "P-4m2", "property": "relaxed structure and formation energy", "method": {"name": "r²SCAN", "program": "our DFT code", "known_error": "On alloys and other crystals with few anions or none in our tests, it missed measured formation enthalpies by 0.05 eV per atom and volumes by 1.5% on average. Its competing phases and elements may have used any of our builds. Put on one zero, their energies agreed within 0.13 meV per atom in nine of ten, but about one magnetic run in fifty ended in another state."}, "notes": ["A learned potential took the relaxation's first steps, and DFT finished it. No distortion of lower symmetry was looked for, except any that an order of spins or orbitals brings, so the crystal may be unstable against one.", "The values with spin–orbit coupling rest on a further run, with no atom moved. All the others leave it out. In our tests on six compounds, our DFT code and VASP differed by 0.01 eV per atom on average in the coupling's effect on the formation energy.", "The hull is built from a list of measured and predicted phases of these elements, in the same method. Most of those were relaxed by a learned potential and then loosely by DFT, which in a few left the potential's cell as it was.", "In our tests the cohesive energies of 22 transition metals missed by 0.4 eV per atom on average, and a compound carries its elements' errors in proportion.", "The states at the Fermi level are averaged over about 0.1 eV.", "A label such as Li1 counts that element's sites, in the structure's order.", "Our list of phases has no other structure of this formula, so none was compared."], "values": {"formation_energy_eV_per_atom": -0.433, "energy_above_hull_meV_per_atom": 7, "cohesive_energy_eV_per_atom": 3.3, "band_gap_eV": 0.0, "states_at_fermi_level_per_eV_per_atom": 0.32, "unenhanced_sommerfeld_coefficient_mJ_per_K2_per_mol_of_atoms": 0.74, "density_g_per_cm3": 10.42, "volume_Å3_per_atom": 17.04, "magnetic_order": "none", "formation_energy_with_spin_orbit_eV_per_atom": -0.42, "band_gap_with_spin_orbit_eV": 0.0, "states_at_fermi_level_with_spin_orbit_per_eV_per_atom": 0.33, "dimensions_of_bonding": 3, "is_polar": false, "nearest_neighbours_Å": {"Ir–In": 2.79, "Li–In": 2.79, "Li–Cd": 2.8, "Pt–Cd": 2.81}, "neighbours": {"Li1": "4 In at 2.79 Å, 4 Cd at 2.80 Å, 4 Ir at 3.23 Å and 2 Pt at 3.26 Å", "Li2": "4 Cd at 2.81 Å, 4 In at 2.83 Å, 4 Pt at 3.23 Å and 2 Ir at 3.26 Å", "Ir": "4 In at 2.79 Å, 4 Cd at 2.80 Å and 6 Li (4 at 3.23 and 2 at 3.26 Å)", "Pt": "4 Cd at 2.81 Å, 4 In at 2.83 Å and 6 Li (4 at 3.23 and 2 at 3.26 Å)", "Cd": "4 Li (2 at 2.80 and 2 at 2.81 Å), 2 Ir at 2.80 Å, 2 Pt at 2.81 Å and 6 In (1 at 3.21, 4 at 3.23 and 1 at 3.31 Å)", "In": "4 Li (2 at 2.79 and 2 at 2.83 Å), 2 Ir at 2.79 Å, 2 Pt at 2.83 Å and 6 Cd (1 at 3.21, 4 at 3.23 and 1 at 3.31 Å)"}, "lowest_mixture_of_other_formulas": [{"formula": "LiPtCd2", "space_group": "Fm-3m", "share_of_atoms": 0.5, "formation_energy_eV_per_atom": -0.475, "structure_is_from": "the Materials Project"}, {"formula": "LiIrIn2", "space_group": "Fm-3m", "share_of_atoms": 0.5, "formation_energy_eV_per_atom": -0.404, "structure_is_from": "the Materials Project"}], "energy_above_that_mixture_meV_per_atom": 7}, "structure": {"cell": {"a": 4.573, "c": 6.52}, "sites": [["Li", "1a", 0, 0, 0], ["Li", "1c", 0.5, 0.5, 0.5], ["Ir", "1b", 0.5, 0.5, 0], ["Pt", "1d", 0, 0, 0.5], ["Cd", "2g", 0, 0.5, 0.2488], ["In", "2g", 0, 0.5, 0.7557]], "relaxed_in": "r²SCAN", "before_relaxation": {"source": "a calculated one from the Open Quantum Materials Database", "space_group": "P-4m2", "cell": {"a": 4.612, "c": 6.522}, "sites": [["Li", "1a", 0, 0, 0], ["Li", "1c", 0.5, 0.5, 0.5], ["Ir", "1b", 0.5, 0.5, 0], ["Pt", "1d", 0, 0, 0.5], ["Cd", "2g", 0, 0.5, 0.2479], ["In", "2g", 0, 0.5, 0.7548]]}}, "notes_on_the_results": {"notes": ["The formation energy is relative to bcc Li, fcc Ir, fcc Pt, hcp Cd and tetragonal In.", "No lower state came from starting with parallel or opposed spins."]}, "run_times": {"relaxation_and_ground_state": ["The learned potential PET-MAD, first guess at the structure, which DFT may not use (8 atoms): 17 s on 4 vCPUs (AMD EPYC).", "Our DFT code, r²SCAN single point, 9 runs: from 17 s (8 atoms, 64 k-points, spin-polarised) to 55 s (16 atoms, 128 k-points, spin-polarised, light settings) on 4 vCPUs (Intel Xeon), summing to 5.0 min.", "Our DFT code, r²SCAN single point (16 atoms, 128 k-points, spin-polarised, light settings): 19 s on 16 vCPUs (Intel Xeon).", "Our DFT code, r²SCAN relaxation (8 atoms, 256 k-points, 5 steps): 30 s on 4 vCPUs (Intel Xeon).", "Our DFT code, r²SCAN single point with band energies (8 atoms, 360 k-points, bands at 157 k-points): 53 s on 4 vCPUs (Intel Xeon).", "Our DFT code, r²SCAN single point with density of states (8 atoms, 245 k-points, 1,960-point k-mesh for the density of states): 32 s on 4 vCPUs (Intel Xeon).", "Our DFT code, r²SCAN+SOC single point with density of states (8 atoms, 245 k-points, 1,960-point k-mesh for the density of states): 51 s on 16 vCPUs (Intel Xeon).", "Together these used 47 vCPU-minutes."]}}